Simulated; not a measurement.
{"formula": "NaAs4O6Br", "space_group": "Pnma", "property": "relaxed structure and formation energy", "method": {"name": "r²SCAN+rVV10", "program": "dft", "known_error": "On layered crystals in our tests, it missed measured formation enthalpies by 0.08 eV per atom and volumes by 1.9% on average. Its competing phases and elements may have used any of our builds. Put on one zero, their energies agreed within 0.13 meV per atom in nine of ten, but about one magnetic run in fifty ended in another state."}, "notes": ["A learned potential took the relaxation's first steps, and DFT finished it. No distortion of lower symmetry was looked for, except any that an order of spins or orbitals brings, so the crystal may be unstable against one.", "The hull is built from a list of measured and predicted phases of these elements, in the same method. Most of those were relaxed by a learned potential and then loosely by DFT, which in a few left the potential's cell as it was.", "A label such as As1 counts that element's sites, in the structure's order.", "Our list of phases has no other structure of this formula, so none was compared.", "The gap in r²SCAN+rVV10 is typically 20 to 30% too narrow, by our tests."], "values": {"formation_energy_eV_per_atom": -1.399, "energy_above_hull_meV_per_atom": 0, "cohesive_energy_eV_per_atom": 4.06, "band_gap_eV": 3.58, "gap_is_direct": false, "least_direct_gap_eV": 3.68, "density_g_per_cm3": 4.24, "volume_Å3_per_atom": 16.29, "magnetic_order": "none", "dimensions_of_bonding": 2, "is_polar": false, "nearest_neighbours_Å": {"As–O": 1.78, "Na–O": 2.47, "Na–Br": 3.06}, "neighbours": {"Na": "9 O at 2.47 to 3.06 Å and 1 Br at 3.06 Å", "As1, As2, As3 and As4": "3 O at 1.78 to 1.83 Å [AsO₃ trigonal pyramid]", "O1": "2 As at 1.78 and 1.79 Å (125° apart)", "O2": "2 As at 1.79 and 1.83 Å (122° apart) and 3 Na (2 at 2.74 and 1 at 3.06 Å)", "O3": "2 As at 1.80 and 1.83 Å (128° apart) and 2 Na at 2.47 and 2.68 Å", "O4": "2 As at 1.81 and 1.82 Å (116° apart) and 1 Na at 2.55 Å", "Br": "1 Na at 3.06 Å"}, "shortest_distances_of_other_pairs_Å": {"Na–As": 3.24, "Na–Na": 3.69}, "lowest_mixture_of_other_formulas": [{"formula": "As2O3", "space_group": "P2_1/c", "share_of_atoms": 0.833, "formation_energy_eV_per_atom": -1.299, "structure_is_from": "the Materials Project"}, {"formula": "NaBr", "space_group": "Fm-3m", "share_of_atoms": 0.167, "formation_energy_eV_per_atom": -1.8, "structure_is_from": "the Materials Project"}], "energy_above_that_mixture_meV_per_atom": -16}, "measured": ["Measured at an unlisted temperature: a = 18.978 Å, b = 5.237 Å and c = 8.043 Å (Pertlik, Journal of Solid State Chemistry 70, 225, 1987; COD 1530569). The relaxed volume is 2.2% smaller. In the measured cell, the relaxed fractional coordinates put every atom within 0.06 Å of its measured place.", "Measured: volume 16.65 Å³/atom (diffraction)."], "structure": {"cell": {"a": 18.675, "b": 5.237, "c": 7.992}, "sites": [["Na", "4c", 0.0567, 0.25, 0.0942], ["As", "4c", 0.0449, 0.25, 0.6486], ["As", "4c", 0.1791, 0.25, 0.4069], ["As", "4c", 0.3337, 0.25, 0.7072], ["As", "4c", 0.3863, 0.25, 0.3304], ["O", "4c", 0.1389, 0.25, 0.61], ["O", "4c", 0.4051, 0.25, 0.5502], ["O", "8d", 0.0463, 0.5011, 0.8028], ["O", "8d", 0.1214, 0.0013, 0.3229], ["Br", "4c", 0.2156, 0.25, 0.0004]], "relaxed_in": "r²SCAN+rVV10", "before_relaxation": {"source": "a measured one from the Crystallography Open Database", "space_group": "Pnma", "cell": {"a": 18.978, "b": 5.237, "c": 8.043}, "sites": [["Na", "4c", 0.0563, 0.25, 0.0984], ["As", "4c", 0.0471, 0.25, 0.6532], ["As", "4c", 0.1786, 0.25, 0.4091], ["As", "4c", 0.3341, 0.25, 0.7102], ["As", "4c", 0.3852, 0.25, 0.3353], ["O", "4c", 0.1393, 0.25, 0.6098], ["O", "4c", 0.4036, 0.25, 0.5533], ["O", "8d", 0.0488, 0.5028, 0.8051], ["O", "8d", 0.1222, 0.002, 0.3243], ["Br", "4c", 0.2165, 0.25, 0.0034]]}}, "notes_on_the_results": {"notes": ["Through its 9 O and 1 Br, Na shares faces with 2 Na and 1 As, edges with 6 As, and corners with 2 Na and 3 As. Through its 3 O, each As shares a face with 0 to 1 Na, edges with 1 to 2 Na, and corners with 0 to 2 Na and 3 As (As–O–As 116 to 128°).", "The strongest bonds, judged by their lengths, form layers, and the shortest contact between those is As–Br at 3.22 Å.", "The formation energy is relative to bcc Na, grey As, O₂ molecules and solid Br₂.", "The relaxed crystal is itself among the listed phases, one from the Materials Project, and the Materials Project or the COD lists a sample in its space group.", "No moments survive from a start with parallel spins.", "The band gap is indirect, from Γ to a point near k = (0, 0, 0.33). At their nearest, the two edges' k-points lie 0.26 Å⁻¹ apart. The least direct gap lies at a point near k = (0, 0, 0.17). Here k is in the reciprocal axes of the conventional cell."]}, "run_times": {"relaxation_and_ground_state": ["The learned potential PET-MAD, first guess at the structure, which DFT may not use (48 atoms): 33 s on 4 vCPUs (Intel Xeon).", "r²SCAN+rVV10 single point (48 atoms, 12 k-points, spin-polarised): 13 s on 16 vCPUs (AMD EPYC).", "r²SCAN+rVV10 relaxation, 2 runs (48 atoms): 21 s (48 k-points, 2 steps) and 26 s (12 k-points, 9 steps) on 16 vCPUs (AMD EPYC).", "r²SCAN+rVV10 single point with band energies, 3 runs (48 atoms, 12 k-points): from 13 s (bands at 7 k-points) to 26 s (bands at 36 k-points) on 16 vCPUs (AMD EPYC), summing to 56 s.", "Together these used 33 vCPU-minutes."]}}